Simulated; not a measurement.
{"formula": "Cu6OF11", "space_group": "P1", "property": "electric field gradients and quadrupole couplings", "method": {"name": "r²SCAN", "program": "dft", "known_error": "In our tests on 74 crystals, none a known magnet or with a U, 83 quadrupole couplings lay typically 10% from the measured ones, but small ones can be far off, and in four salts with nearly degenerate d orbitals Fe's Mössbauer splittings were mostly 1.6 to 3 times too large."}, "notes": ["The gradients are for atoms at rest. Vzz is the tensor's principal value of largest size. A coupling is the size of eQVzz/h, for the isotope's tabulated quadrupole moment Q (Stone, IAEA, INDC(NDS)-0833, 2021). A site's number counts its element's sites in the structure's order.", "The gradients are those of the magnetic state, whose order, uneven filling of the orbitals or slight distortion can give a site a gradient or an asymmetry that the structure's symmetry forbids. Where it makes a site's atoms differ, the largest is given. An NQR line leaves out the hyperfine field of that order, which would split it.", "The remaining notes are on the crystal's structure and ground state.", "r²SCAN can choose the wrong magnetic order, or give one to a crystal that really has none."], "caution": "Some of these results are doubtful; see the notes after them.", "structure": {"cell": {"a": 5.538, "b": 5.896, "c": 6.949, "alpha": 76.39, "beta": 72.77, "gamma": 69.45}, "sites": [["Cu", "1a", 0, 0, 0], ["Cu", "1a", 0.0057, 0.0065, 0.5204], ["Cu", "1a", 0.3135, 0.3122, 0.6797], ["Cu", "1a", 0.3307, 0.3353, 0.1787], ["Cu", "1a", 0.6593, 0.6623, 0.8432], ["Cu", "1a", 0.6645, 0.668, 0.3471], ["O", "1a", 0.1118, 0.0803, 0.7198], ["F", "1a", 0.0163, 0.6051, 0.6823], ["F", "1a", 0.2363, 0.2649, 0.967], ["F", "1a", 0.3085, 0.7146, 0.0091], ["F", "1a", 0.3614, 0.9485, 0.3511], ["F", "1a", 0.4238, 0.4008, 0.3946], ["F", "1a", 0.5566, 0.5715, 0.6385], ["F", "1a", 0.6448, 0.0518, 0.6745], ["F", "1a", 0.6865, 0.2793, 0.0229], ["F", "1a", 0.7583, 0.7442, 0.0536], ["F", "1a", 0.9114, 0.927, 0.3027], ["F", "1a", 0.9723, 0.392, 0.3345]], "relaxed_in": "r²SCAN", "starting_structure": "a calculated one from the Materials Project"}, "values": {"sites": {"Cu1": {"Vzz_1e21_V_per_m2": -14.7, "asymmetry": 0.37, "Vzz_axis": "at 90° to its shortest bond (to O)", "isotope": "63Cu", "quadrupole_coupling_size_MHz": 78.0, "highest_NQR_line_MHz": 39.9}, "Cu2": {"Vzz_1e21_V_per_m2": -16.1, "asymmetry": 0.4, "Vzz_axis": "at 89° to its shortest bond (to O)", "isotope": "63Cu", "quadrupole_coupling_size_MHz": 85.9, "highest_NQR_line_MHz": 44.1}, "Cu3": {"Vzz_1e21_V_per_m2": -8.33, "asymmetry": 0.22, "Vzz_axis": "towards a neighbouring O", "isotope": "63Cu", "quadrupole_coupling_size_MHz": 44.3, "highest_NQR_line_MHz": 22.3}, "Cu4": {"Vzz_1e21_V_per_m2": -20.0, "asymmetry": 0.06, "Vzz_axis": "at 89° to its shortest bond (to F)", "isotope": "63Cu", "quadrupole_coupling_size_MHz": 106, "highest_NQR_line_MHz": 53.2}, "Cu5": {"Vzz_1e21_V_per_m2": -20.2, "asymmetry": 0.02, "Vzz_axis": "at 87° to its shortest bond (to F)", "isotope": "63Cu", "quadrupole_coupling_size_MHz": 108, "highest_NQR_line_MHz": 53.8}, "Cu6": {"Vzz_1e21_V_per_m2": -19.7, "asymmetry": 0.18, "Vzz_axis": "at 88° to its shortest bond (to F)", "isotope": "63Cu", "quadrupole_coupling_size_MHz": 105, "highest_NQR_line_MHz": 52.6}, "O": {"Vzz_1e21_V_per_m2": -16.5, "asymmetry": 0.67, "isotope": "17O", "quadrupole_coupling_size_MHz": 10.2, "highest_NQR_line_MHz": 2.85}, "F1": {"Vzz_1e21_V_per_m2": 11.9, "asymmetry": 0.87}, "F2": {"Vzz_1e21_V_per_m2": 14.2, "asymmetry": 0.54}, "F3": {"Vzz_1e21_V_per_m2": -10.4, "asymmetry": 0.9}, "F4": {"Vzz_1e21_V_per_m2": 11.0, "asymmetry": 0.99}, "F5": {"Vzz_1e21_V_per_m2": 11.4, "asymmetry": 0.95}, "F6": {"Vzz_1e21_V_per_m2": -11.0, "asymmetry": 0.67}, "F7": {"Vzz_1e21_V_per_m2": 13.3, "asymmetry": 0.68}, "F8": {"Vzz_1e21_V_per_m2": 12.1, "asymmetry": 0.75}, "F9": {"Vzz_1e21_V_per_m2": 11.4, "asymmetry": 0.87}, "F10": {"Vzz_1e21_V_per_m2": 11.3, "asymmetry": 0.8}, "F11": {"Vzz_1e21_V_per_m2": 12.2, "asymmetry": 0.74}}}, "ground_state": {"method": "r²SCAN", "program": "dft", "energy_above_hull_meV_per_atom": 42, "magnetic_order": "antiferromagnetic"}, "notes_on_the_results": {"notes": ["By Löwdin's projections, Cu4's d orbitals hold 9.16 electrons, and dxy + dx²−y² − (dxz + dyz)/2 − dz² is −0.71, with z along the axis of Vzz; Cu5's d orbitals hold 9.17 electrons, and dxy + dx²−y² − (dxz + dyz)/2 − dz² is −0.71, with z along the axis of Vzz; Cu6's d orbitals hold 9.17 electrons, and dxy + dx²−y² − (dxz + dyz)/2 − dz² is −0.70, with z along the axis of Vzz. These counts move charge from anions to cations, so they compare only between sites with like neighbours, and to about 0.03 electron. A positive imbalance makes Vzz more positive, but uneven p orbitals, which aren't counted, often outweigh it.", "Where the asymmetry is near 1, Vzz's sign and axis say little.", "The remaining notes are on the crystal's structure and ground state.", "Against the structure on which the magnetic orders were first compared, the lowest one's relaxation shifts atoms by up to 0.15 Å.", "Without a U, the gap in r²SCAN of a compound with moments on an open d shell can be several times too narrow."]}, "run_times": {"this_property": ["r²SCAN single point with electric field gradients (36 atoms, 120 k-points, spin-polarised): 4.8 min on 16 vCPUs (AMD EPYC).", "r²SCAN single point (36 atoms, 120 k-points, spin-polarised): 5.2 min on 16 vCPUs (AMD EPYC).", "Together these used 2.7 vCPU-hours."]}}